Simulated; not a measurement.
{"formula": "Pb3O(OH)2I2", "space_group": "C2/m", "property": "surface energy and band edges", "of": {"face": "(0 0 1)", "termination": "I, with Pb at 2.88 Å beneath it as cut"}, "method": {"name": "r²SCAN on a slab, with HSE06 for the band edges that are marked so", "program": "dft", "known_error": "In our tests on ten faces, ionisation energies were on average 0.4 eV off in HSE06 and 0.8 in r²SCAN, and up to 1.1 and 1.7 too low (MgO), and seven faces' affinities 0.3 and 0.4 eV off on average, and up to 0.9 and 1.2; the surface energy is untested."}, "notes": ["The cut isn't flat, but goes round some atoms.", "The cut breaks 9.7 Pb–I (3.54 Å) bonds per nm², for the two new faces together.", "The slab is bare and stoichiometric. A learned potential (PET-OMat) chose its cut and starting positions, from which r²SCAN relaxed it, with its middle held. A reconstruction may have been missed.", "The remaining notes are on the crystal's structure and ground state.", "The gap in r²SCAN is typically 20 to 30% too narrow, by our tests.", "With spin–orbit coupling a gap in r²SCAN is usually too narrow, so it needn't be nearer the real one than the gap without."], "caution": "Some of these results are doubtful; see the notes after them.", "values": {"surface_energy_J_per_m2": 0.13, "ionisation_energy_eV": 6.41, "electron_affinity_eV": 3.71, "ionisation_energy_hse06_eV": 6.77, "electron_affinity_hse06_eV": 3.6, "gap_at_face_eV": 2.7, "tensile_surface_stress_averaged_over_directions_N_per_m": 0.3, "outer_atoms_move_out_from_slab_middle_A": {"I": -1.56}}, "structure": {"cell": {"a": 13.623, "b": 6.027, "c": 12.373, "beta": 106.72}, "sites": [["Pb", "4i", 0.0613, 0, 0.889], ["Pb", "4i", 0.2027, 0, 0.351], ["Pb", "4i", 0.3818, 0, 0.8866], ["O", "4g", 0, 0.2485, 0], ["O", "8j", 0.0717, 0.238, 0.2486], ["H", "8j", 0.0362, 0.3018, 0.2984], ["I", "4i", 0.1549, 0, 0.5942], ["I", "4i", 0.2879, 0, 0.1331]], "relaxed_in": "r²SCAN", "starting_structure": "a calculated one from the Open Quantum Materials Database", "slab": {"atoms": 40, "thickness_A": 23.7, "surface_cell": {"a": 6.03, "b": 7.45, "gamma": 113.9}}}, "ground_state": {"method": "r²SCAN", "program": "dft", "energy_above_hull_meV_per_atom": 15, "magnetic_order": "none"}, "notes_on_the_results": {"notes": ["Relaxing moves I atoms by up to 2.4 Å, so the values are of a face that has rearranged, and may no longer end as it was cut.", "The face is weakly bound and r²SCAN lacks long-range dispersion forces, so its surface energy may be too low.", "The values leave out spin–orbit coupling, which takes the crystal's gap from 2.70 to 2.43 eV, and can move both band edges.", "Another cut of this face gives 0.14 J/m²."]}, "run_times": {"this_property": ["The learned potential PET-OMat, first guess at the structure, which DFT may not use (20 atoms): 9 s on 4 vCPUs (Intel Xeon).", "The learned potential PET-OMat, screening and relaxations of candidate slabs, 3 runs (at most 128 atoms): from 79 s (1 face) to 11 min (15 faces) on 16 vCPUs (Intel Xeon), summing to 14 min.", "r²SCAN relaxation in a fixed cell, 8 runs (cell with vacuum): from 14 s (20 atoms, 9 k-points, 7 steps) to 82 s (40 atoms, 9 k-points, 14 steps) on 16 vCPUs (Intel Xeon), summing to 6.3 min.", "r²SCAN single point, 6 runs (cell with vacuum): from 17 s (40 atoms, 8 k-points) to 35 s (60 atoms, 8 k-points) on 16 vCPUs (Intel Xeon), summing to 2.4 min.", "r²SCAN single point, 8 runs: from 7 s (20 atoms, 4 k-points, cell with vacuum) to 47 s (20 atoms, 48 k-points) on 4 vCPUs (Intel Xeon), summing to 4.2 min.", "r²SCAN single point with band energies, 3 runs (cell with vacuum): from 24 s (40 atoms, 16 k-points, bands at 13 k-points) to 1.7 min (60 atoms, 8 k-points, bands at 14 k-points) on 16 vCPUs (Intel Xeon), summing to 2.7 min.", "r²SCAN single point with band energies, 2 runs (20 atoms, bands at 1 k-point): 22 s (25 k-points) and 25 s (24 k-points) on 4 vCPUs (Intel Xeon).", "HSE06 single point with band energies (20 atoms, 24 k-points, bands at 3 k-points): 24 s on 32 vCPUs (Intel Xeon).", "HSE06 single point, 3 runs (cell with vacuum): from 18 s (20 atoms, 4 k-points) to 32 s (40 atoms, 2 k-points) on 16 vCPUs (Intel Xeon), summing to 69 s.", "Together these used 7.7 vCPU-hours.", "These runs were for 5 cuts of its faces together."]}}